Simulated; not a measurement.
{"formula": "CoNi9Ga2", "space_group": "P4/mmm", "property": "Bader charges", "method": {"name": "r²SCAN, with Bader's analysis of the density", "program": "our DFT code", "known_error": "In our tests on over 100 crystals, our DFT code's and VASP's mean charges of an element differed by 0.01 e in the median, and by about 0.3 e at most, in perchlorates, where our DFT code's match a calculation with all the electrons."}, "notes": ["Sites are numbered by element in the order of the structure's list, and are given only where an element's atoms differ by 0.05 e or more.", "A Bader charge is not an oxidation state: in a salt it's usually smaller, and in an alloy it also counts how the atoms share the space.", "Our own script averages the atoms' charges, and gives any maximum of the density on a bond between two like atoms of a non-metal or metalloid to those atoms.", "Electrons between the atoms, as in an electride, count as an atom's unless the density has a maximum there.", "The remaining notes are on the crystal's structure and ground state.", "r²SCAN puts the magnetic metals Cr, Fe and Co too low in energy beside many of their compounds, so one that has been made can seem unstable, most of all where that element is among its competing phases.", "r²SCAN can give a metal moments that are too large, or that the real one lacks, and can choose the wrong order."], "structure": {"cell": {"a": 3.518, "c": 10.597}, "sites": [["Co", "1a", 0, 0, 0], ["Ni", "1c", 0.5, 0.5, 0], ["Ni", "2e", 0, 0.5, 0.5], ["Ni", "2h", 0.5, 0.5, 0.3317], ["Ni", "4i", 0, 0.5, 0.1623], ["Ga", "2g", 0, 0, 0.3328]], "relaxed_in": "r²SCAN", "starting_structure": "a calculated one from the Alexandria database"}, "values": {"mean_charges_e": {"Co": 0.25, "Ni": -0.13, "Ga": 0.45}, "charges_of_unlike_sites_e": {"Ni1": -0.07, "Ni2": -0.15, "Ni3": -0.16, "Ni4": -0.11}, "mean_basin_volumes_Å3": {"Co": 10.3, "Ni": 11.0, "Ga": 10.9}}, "ground_state": {"method": "r²SCAN", "program": "our DFT code", "energy_above_hull_meV_per_atom": 5, "magnetic_order": "ferromagnetic"}, "run_times": {"this_property": ["Our DFT code, r²SCAN single point with Bader charges (12 atoms, 726 k-points, spin-polarised): 56 s on 16 vCPUs (AMD EPYC)."]}}